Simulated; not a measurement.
{"formula": "Hf3FeGa3Ge2", "space_group": "P-62m", "property": "magnetic ground state among collinear orders", "method": {"name": "r²SCAN", "program": "dft", "known_error": "On metals of V to Ni other than oxides and halides in our tests, it told rightly whether a magnet has a net moment or is an antiferromagnet in 82 of 96, made strong magnets' net moments 14% too large on average, and gave moments to 13 of 22 that have no magnetic order. Its competing phases and elements may have used any of our builds. Put on one zero, their energies agreed within 0.13 meV per atom in nine of ten, but about one magnetic run in fifty ended in another state."}, "notes": ["The moments are spins alone, and a site's is that within a sphere whose radius is about 0.4 of its atom's shortest bond.", "The values with spin–orbit coupling rest on a further run, with no atom moved and the spins started along c. All the others leave it out.", "r²SCAN puts the magnetic metals Cr, Fe and Co too low in energy beside many of their compounds, so one that has been made can seem unstable, most of all where that element is among its competing phases.", "Plain r²SCAN's moments in the antiferromagnetic metals that we tested were about right where the measured ones are large, but 1 to 2 μB too high where those are about 2 μB or less. Plain r²SCAN also gives moments, small or large, to many metals that have no magnetic order."], "caution": "Some of these results are doubtful; see the notes after them.", "structure": {"cell": {"a": 6.647, "c": 3.889}, "sites": [["Hf", "3f", 0.3931, 0, 0], ["Fe", "1a", 0, 0, 0], ["Ga", "3g", 0.767, 0, 0.5], ["Ge", "2d", "1/3", "2/3", 0.5]], "relaxed_in": "r²SCAN", "starting_structure": "a calculated one from the Alexandria database"}, "values": {"magnetic_order": "antiferromagnetic", "kind_of_order_is_decided_in_this_method": true, "net_moment_μB_per_formula_unit": 0.0, "site_moments_μB": {"Hf": [0.06, -0.06, 0.02, -0.02], "Fe": [1.22, -1.22]}, "with_spin_orbit": {"sizes_of_spin_moments_μB": {"Fe": 1.21}}, "without_it_on_the_same_k_points": {"sizes_of_spin_moments_μB": {"Fe": 1.32}}, "list_of_orders": [{"order": "the ground state's order (spins opposed in none of the Fe–Fe pairs at 3.89 Å and 2/3 at 6.64 Å)", "energy_meV_per_magnetic_atom": -4.6}, {"order": "spins opposed in all of the Fe–Fe pairs at 3.89 Å and 2/3 at 6.64 Å (1.0 μB on Fe)", "energy_meV_per_magnetic_atom": -0.8}, {"order": "parallel spins", "energy_meV_per_magnetic_atom": 0}, {"order": "spins opposed in all of the Fe–Fe pairs at 3.89 Å and none at 6.64 Å (0.9 μB on Fe)", "energy_meV_per_magnetic_atom": 6.0}]}, "ground_state": {"method": "r²SCAN", "program": "dft", "energy_above_hull_meV_per_atom": 121}, "notes_on_the_results": {"notes": ["By their coarse meshes of k-points, the list's energies can be several meV off.", "Spins are parallel out to 3.89 Å, and opposed in 2/3 of the Fe–Fe pairs at 6.65 Å and in 2/3 at 7.70 Å. The spins form alternating (100) layers, 5.8 Å apart.", "This is the lowest state found from nine collinear starts. The list's distances and energies, per Fe, are from rougher runs with fewer k-points, on the structure relaxed from parallel spins. With the two compared states relaxed and with the full k-points, this state lies 11.4 meV per Fe below parallel spins. The list leaves out the state without moments, which lies at +12.7."]}}